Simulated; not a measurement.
{"formula": "Ca2Fe2O5", "space_group": "Pnma", "property": "the elastic constants, and the bulk, shear and Young's moduli, in a hybrid", "method": {"name": "small strains in a hybrid, starting from the crystal as relaxed in r²SCANh", "program": "dft", "run_in": "r²SCANh", "as_run": ["The DFT code strained the relaxed crystal in r²SCANh. Its stresses aren't corrected for its coarse k-mesh, since r²SCAN may not hold this insulator's state."], "in_general": "The crystal is strained slightly along each independent direction, in the hybrid that relaxed it and its own magnetic order. Each cell's atoms are relaxed on a coarse k-mesh, and r²SCAN's change of stress on a fine one corrects for that, except in a magnetic or correlated insulator, or where a strain nearly closes r²SCAN's gap. The moduli are Hill's means at 0 K. The DFT code relaxes the crystal and each strained cell's atoms, and gives the stresses. Our own scripts combine them and fit the constants."}, "notes": ["The DFT code strained the relaxed crystal in r²SCANh. Its stresses aren't corrected for its coarse k-mesh, since r²SCAN may not hold this insulator's state."], "values": {"bulk_modulus_in_GPa": 142, "shear_modulus_in_GPa": 63, "Young's_modulus_in_GPa": 164}, "structure": {"cell": {"a": 5.419, "b": 14.66, "c": 5.574}, "sites": [["Ca", "8d", 0.0251, 0.1081, 0.478], ["Fe", "4a", 0, 0, 0], ["Fe", "4c", 0.0538, 0.25, 0.9353], ["O", "4c", 0.3997, 0.25, 0.8722], ["O", "8d", 0.0276, 0.6406, 0.9252], ["O", "8d", 0.2318, 0.517, 0.268]], "relaxed_in": "r²SCANh", "starting_structure": "a measured one from the Crystallography Open Database"}, "notes_on_the_results": {"notes": ["Elastic constants in GPa (atoms relaxed under strains of about 1%, x along a and y in the plane of a and b): C₁₁ = 219, C₁₂ = 97.0, C₁₃ = 97.0, C₂₂ = 213, C₂₃ = 112, C₃₃ = 235, C₄₄ = 71.5, C₅₅ = 54.9, C₆₆ = 67.9.", "A polycrystal, by Hill's mean: bulk modulus 142 GPa, shear modulus 62.6 GPa, Young's modulus 164 GPa, Poisson's ratio 0.31."]}, "run_times": {"this_calculation": ["r²SCANh relaxation in a fixed cell for the elastic constants, 7 runs (36 atoms, 12 k-points, spin-polarised): from 15 min to 33 min (both of those: 6 steps) on 16 vCPUs, summing to 2.4 h."]}}